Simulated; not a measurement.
{"formula": "Sr2ZrF8", "space_group": "I-42m", "property": "Bader charges", "method": {"name": "r²SCAN, with Bader's analysis of the density", "program": "our DFT code", "known_error": "In our tests on over 100 crystals, our DFT code's and VASP's mean charges of an element differed by 0.01 e in the median, and by about 0.3 e at most, in perchlorates, where our DFT code's match a calculation with all the electrons."}, "notes": ["A Bader charge is not an oxidation state: in a salt it's usually smaller, and in an alloy it also counts how the atoms share the space.", "Our own script averages the atoms' charges, and gives any maximum of the density on a bond between two like atoms of a non-metal or metalloid to those atoms.", "The remaining notes are on the crystal's structure and ground state.", "The gap of a halide in r²SCAN is typically 25 to 35% too narrow, by our tests."], "structure": {"cell": {"a": 5.42, "c": 11.668}, "sites": [["Sr", "4e", 0, 0, 0.3318], ["Zr", "2a", 0, 0, 0], ["F", "8i", 0.1708, 0.1708, 0.1572], ["F", "8i", 0.2473, 0.2473, 0.4493]], "relaxed_in": "r²SCAN", "starting_structure": "a calculated one, made by putting other elements into a structure from the Materials Project or the Crystallography Open Database and relaxing it with the learned potential PET-OMat"}, "values": {"mean_charges_e": {"Sr": 1.74, "Zr": 2.91, "F": -0.8}, "mean_basin_volumes_Å3": {"Sr": 17.4, "Zr": 9.3, "F": 15.7}}, "ground_state": {"method": "r²SCAN", "program": "our DFT code", "energy_above_hull_meV_per_atom": 62, "magnetic_order": "none"}, "run_times": {"this_property": ["Our DFT code, r²SCAN single point with Bader charges (11 atoms, 245 k-points): 13 s on 4 vCPUs (AMD EPYC)."]}}